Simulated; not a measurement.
{"formula": "Sr2Pd3Sn4Ge", "space_group": "P-4m2", "property": "optical response and colour of a metal", "method": {"name": "r²SCAN", "program": "dft", "known_error": "In our tests on 21 metals, its reflectance near 633 nm missed the measured one by 4 percentage points in the median, but by 19 to 28 in copper, TiN and AuAl₂, and in an earlier test by 38 in VN."}, "notes": ["The spectrum is that of independent particles, without local fields or spin–orbit coupling. The free electrons' damping isn't calculated, but taken as 0.1 eV. The transitions between bands are smeared by 0.1 eV, and their lifetimes, which would smooth peaks and dips, are left out.", "A reflectance is a flat surface's at normal incidence, and the colour is that of its mirror reflection in daylight. They and ε are means over polarisations. The film is free-standing and has that mean ε, and the sunlight is AM1.5G. The sphere is far smaller than the wavelength, and a value for a range is a mean over photon energy.", "The lowest plasmon is taken as the first energy at which ε₁ rises through zero with an ε₂ under 2, or under 5 if that zero is sharp. The strongest peak of energy loss can lie far higher. Over 8 eV ε₁ often grazes zero, so the plasmon can be many eV wide, and another zero could have counted. Its energy hasn't been tested against measurement."], "structure": {"cell": {"a": 4.618, "c": 11.138}, "sites": [["Sr", "2g", 0, 0.5, 0.2491], ["Pd", "1a", 0, 0, 0], ["Pd", "2g", 0, 0.5, 0.6275], ["Sn", "1c", 0.5, 0.5, 0.5], ["Sn", "1d", 0, 0, 0.5], ["Sn", "2g", 0, 0.5, 0.8639], ["Ge", "1b", 0.5, 0.5, 0]], "relaxed_in": "r²SCAN", "starting_structure": "a calculated one from the Alexandria database"}, "values": {"unscreened_plasma_energy_of_free_electrons_eV": 4.24, "least_unscreened_plasma_energy_over_polarisations_eV": 2.28, "polarisation_of_plasmon_and_onset": "across c", "lowest_plasmon_eV": 12.12, "interband_onset_eV": null, "reflectance_percent": {"450 nm": 44, "550 nm": 55, "633 nm": 63, "650 nm": 64}, "permittivity_at_633_nm": {"ε1": -8.7, "ε2": 12}, "interband_ε2": {"0.5 eV": 74, "0.75 eV": 47, "1 eV": 40, "1.25 eV": 31, "1.5 eV": 20, "2 eV": 11, "3 eV": 9.3, "5 eV": 6.1}, "plasmonic_quality_−ε1/ε2_at_633_nm": 0.7, "colour_CIELAB": {"L*": 79, "a*": 3, "b*": 11, "C*": 12}, "sunlight_absorbed_by_an_opaque_piece_percent": 37, "daylight_through_a_10_nm_film_percent": 38, "width_of_hyperbolic_range_eV": 0.0, "absorption_of_a_small_sphere_in_water_um2_per_um3": {"400 to 700 nm": 24, "700 to 1350 nm": 5.1}, "mean_interband_ε2_from_800_to_2500_nm": 42}, "ground_state": {"method": "r²SCAN", "program": "dft", "energy_above_hull_meV_per_atom": 45, "magnetic_order": "none"}, "notes_on_the_results": {"notes": ["The free electrons' plasma energy is 4.24 eV (4.9 across c and 2.3 along c). The plasmon is given for light polarised across c, where the crystal conducts best. With the transitions between bands, the lowest plasmon lies at 12.12 eV, where that polarisation's ε₁ rises through zero and ε₂, with the free electrons' part, is 0.77.", "For light polarised across c, the ε₂ of the transitions between bands is already over 1 at 0.3 eV, the lowest energy that is looked at, so no onset is given. A clear window, in which it stays under 1 just above the plasmon, is looked for only where the plasmon lies under 5 eV.", "At 633 nm, by axis, ε is −11 + 12i across c and −4.1 + 13i along c. Depending on the polarisation, it reflects 68% across c and 54% along c, a contrast of 14 points.", "The absorption of a small sphere of it in water has no strong, clear peak between 0.5 and 5 eV, but rises to 80 μm² per μm³ by 5 eV. The sphere's plasmon needs ε₁ near −3.5 and a small ε₂.", "From 2.45 eV to 3.64 eV, ε₁ is negative for one polarisation and positive for another, and that is the widest of several such stretches. But to count as hyperbolic it has to be larger in size than ε₂ in both, and no such range is 0.05 eV wide. Within that stretch it comes nearest at 2.91 eV, where ε is −1.7 + 8.9i across c and 1.9 + 9.7i along c."]}, "run_times": {"this_property": ["r²SCAN single point with independent-particle optics (10 atoms, 256 k-points, 128-point k-mesh for the optics, 166 bands, k·p interpolation between the k-points): 1.9 min on 4 vCPUs (AMD EPYC)."]}}